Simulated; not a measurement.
{"formula": "Yb2SnGe2", "space_group": "P4/mbm", "property": "orbital make-up of the electronic states", "method": {"name": "r²SCAN, with Löwdin's projections of the states", "program": "our DFT code", "known_error": "In our tests on 61 crystals, our DFT code and VASP agreed within 0.05 eV on a centre and 1 point on a share nine times in ten, but another choice of orbitals often changes a share by 10 to 60% of itself, and typically moves a centre by 0.1 eV, or by 0.3 for an early metal's d and 0.7 for a metal's p."}, "notes": ["Our DFT code projects the states on free atoms' orbitals, made orthogonal by Löwdin's method, and our own script averages over energy, so counts and shares are approximate.", "A shell's centre is the mean energy of the middle 80% of its filled states, over all its element's atoms, and its marks are the means around their 10% and 90% points. Its count includes its share of the bonds, so a formally empty shell has one too.", "Energies are from the Fermi level, and states are counted down to −12 eV, or −17 for Yb 5d, Sn 5s, Sn 5p, Ge 4s and Ge 4p. A shell may have gaps between its marks, so its centre is a mean and needn't be a level. Weight in a distant band can pull a mark far out, and the centre too.", "Densities of states are of both spins, and are converged to about 5%, except beside narrow peaks and in dips. Those at the Fermi level are averaged over about 0.1 eV, so beside a steep edge they take in its tail.", "The rest of the states lies in shells that aren't named, such as most elements' outer s, or in no orbital, as between the atoms. Most metals' empty p shells aren't projected on, so their neighbours' counts and shares take in part of that weight.", "The d shell of Yb is wide enough to take in part of the neighbours' states, so its weight in the filled states and at the Fermi level can be too high.", "These states are calculated without spin–orbit coupling, which would split Sn 5p and Yb 4f.", "The remaining notes are on the crystal's structure and ground state.", "r²SCAN binds trivalent Yb too weakly, by about 0.6 eV for each Yb atom beyond its usual error, and divalent YbCl₂ by 0.4, in our tests against measurement. It also puts Yb's filled 4f levels too high, which narrows the gap of a compound of divalent Yb or closes it."], "caution": "The crystal's structure or ground state is in some doubt; see the notes after the results.", "structure": {"cell": {"a": 7.359, "c": 4.28}, "sites": [["Yb", "4g", 0.1772, 0.6772, 0], ["Sn", "2b", 0, 0, 0.5], ["Ge", "4h", 0.3801, 0.8801, 0.5]], "relaxed_in": "r²SCAN", "starting_structure": "a calculated one from the Materials Project"}, "values": {"filled_shells": {"Yb 5d": {"electrons_per_atom": 1.8, "centre_eV": -3.78, "lower_mark_eV": -9.5, "upper_mark_eV": -0.6}, "Yb 4f": {"electrons_per_atom": 13.7, "centre_eV": -0.33, "lower_mark_eV": -0.4, "upper_mark_eV": -0.2}, "Sn 5s": {"electrons_per_atom": 1.3, "centre_eV": -6.99, "lower_mark_eV": -9.9, "upper_mark_eV": -1.5}, "Sn 5p": {"electrons_per_atom": 2.4, "centre_eV": -2.99, "lower_mark_eV": -7.3, "upper_mark_eV": -0.8}, "Ge 4s": {"electrons_per_atom": 1.3, "centre_eV": -8.58, "lower_mark_eV": -10.8, "upper_mark_eV": -3.8}, "Ge 4p": {"electrons_per_atom": 2.8, "centre_eV": -2.78, "lower_mark_eV": -6.7, "upper_mark_eV": -0.8}}, "states_at_the_fermi_level_per_eV_per_atom": 0.74, "mean_states_per_eV_per_atom_in_ranges_from_the_fermi_level": {"−1.5 to 0 eV": 4.07, "−0.3 to 0 eV": 5.86, "0 to 0.3 eV": 0.48, "0 to 1.5 eV": 0.4}, "shares_at_the_fermi_level_percent": {"Yb 4f": 57, "Ge 4p": 16, "Yb 5d": 13, "Sn 5p": 5, "Sn 5s": 4, "Ge 4s": 3, "the rest": 2}, "states_at_the_fermi_level_per_eV_per_atom_of_its_element": {"Yb 5d": 0.25, "Yb 4f": 1.06, "Sn 5s": 0.15, "Sn 5p": 0.18, "Ge 4s": 0.049, "Ge 4p": 0.29}}, "ground_state": {"method": "r²SCAN", "program": "our DFT code", "energy_above_hull_meV_per_atom": 0, "magnetic_order": "none"}, "notes_on_the_results": {"notes": ["Within 1.5 eV of the Fermi level the density of states, per eV and atom and averaged over about 0.1 eV, is highest (23.04) at −0.35 eV. It stays above half of that from −0.42 to −0.23 eV. Within 1.5 eV of the Fermi level it is lowest (0.30) at +0.85 eV.", "The remaining notes are on the crystal's structure and ground state.", "Spin–orbit coupling takes the ground state's density of states at the Fermi level from 0.74 to 1.96 per eV per atom. So large a change may come from a sharp peak, and is then unreliable."]}, "run_times": {"this_property": ["Our DFT code, r²SCAN single point with density of states (10 atoms, 200 k-points, 1,215-point k-mesh for the density of states): 24 s on 16 vCPUs (AMD EPYC)."]}}